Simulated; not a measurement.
{"material": "amorphous Al₅₁Si₂₇Hf₁₁Ta₁₁ oxide", "family": "amorphous high-κ oxides", "design": {"base": "Al", "second": "Ta", "second_percent": 11, "third": "Hf", "third_percent": 11, "fourth": "Si", "fourth_percent": 27, "nitrogen": 0}, "nominal_atomic_percent": {"Al": 18.21, "Hf": 3.93, "O": 64.29, "Si": 9.64, "Ta": 3.93}, "method": "The learned potential PET-MAD-S 1.6 cooled 6 melts of about 99 atoms (starting temperature 3600 to 4400 K) at 79 to 97 K/ps, with its pressure corrected to DFT's, to 45% of their starting temperature, and then to 300 K in a few ps. r²SCAN+rVV10 then relaxed each glass's atoms and volume at 0 K. Springs kept the hot anions from pairing. So fast a quench leaves more disorder than a real glass has, and the composition may really crystallise or unmix. VASP then calculated the cells in r²SCAN+rVV10 at one k-point, without spin. A cell counts as relaxed if no force is over 0.15 eV/Å. A learned potential proposes how the ions follow a strain or a field, and directions in which it slides are pinned. That can leave one cell's modulus a fifth too high. The moduli are Voigt's averages, an upper bound. Neighbours are counted within 1.32 times the cation's usual distance to its three nearest anions, and their means are over the cations. The mean bond length averages each kind of bond's median. The formation energy is from the elements' crystals and molecules, whose runs had their own cutoff and k-meshes, with no correction. The electrons' responses are plain r²SCAN's. The spectrum is of independent electrons on a finer mesh, with the empty bands raised by HSE06's shift. Tauc's line is fitted where α is 30,000 to 200,000 per cm, and no gap is given where it ends well below the cells' lowest transitions. The index is at 633 nm, from ε∞ in a finite field, with that spectrum's dispersion.", "check_against_measurements": {"summary": "Against measurements on dense films and bulk glasses of oxides and oxynitrides, this method's mean error, and its root-mean-square error in a change, were: density 1% low and 5% (45 cases); Young's modulus 18% low and 21% (29 cases); index 1% high and 3% (34 cases); dielectric constant κ 3% low and 37% (76 cases); Tauc gap 13% low and 23% (31 cases, and 1 with no value). Over amorphous materials of all sorts, they were 1% high and 2% for 50 bond lengths, and 1% high and 13% for 53 coordination numbers. No formation energy or thermal conductivity was compared.", "properties": {"density": {"bar": "met", "least_change_taken_as_resolved": "12%"}, "Young's modulus": {"bar": "missed, with an error in a change of 21% (23% among films), against a bar of 11% and 64% for predicting no change", "least_change_taken_as_resolved": "26%"}, "refractive index": {"bar": "missed, with an error in a change of 4.1% among films, against a bar of 3.5% and 19% for predicting no change", "least_change_taken_as_resolved": "7%"}, "dielectric constant κ": {"bar": "missed, with an error in a change of 37% (45% among films), against a bar of 15% and 90% for predicting no change", "least_change_taken_as_resolved": "57%"}, "Tauc gap": {"bar": "missed, with an error in a change of 23%, against a bar of 9% and 39% for predicting no change", "least_change_taken_as_resolved": "26%"}, "mean bond length": {"bar": "missed, with an error in a change of 2.7% among films, against a bar of 2% and 22% for predicting no change", "least_change_taken_as_resolved": "4%"}, "mean coordination number": {"bar": "missed, with an error in a change of 13% (15% among films), against a bar of 10% and 69% for predicting no change", "least_change_taken_as_resolved": "17%"}}}, "density_g_per_cm3": {"mean": 4.302, "standard_error": 0.055, "cells": 6}, "youngs_modulus_gpa": {"mean": 109.681, "standard_error": 4.151, "cells": 6}, "refractive_index": {"mean": 1.717, "standard_error": 0.014, "cells": 4}, "static_dielectric_constant": {"mean": 8.133, "standard_error": 0.326, "cells": 4}, "tauc_gap_ev": {"mean": 5.411, "standard_error": 0.078, "cells": 4}, "mean_coordination": {"mean": 4.632, "standard_error": 0.035, "cells": 6}, "mean_bond_length_angstrom": {"mean": 1.822, "standard_error": 0.004, "cells": 6}, "formation_energy_ev_per_atom": {"mean": -3.146, "standard_error": 0.004, "cells": 6}, "reuss_lower_bound_on_youngs_modulus_gpa": 99.99, "neighbours": {"Al": {"O": {"number": 4.426, "median_distance_angstrom": 1.798}}, "Hf": {"O": {"number": 6.261, "median_distance_angstrom": 2.116}}, "O": {"Al": {"number": 1.251, "median_distance_angstrom": 1.798}, "Hf": {"number": 0.377, "median_distance_angstrom": 2.116}, "Si": {"number": 0.605, "median_distance_angstrom": 1.625}, "Ta": {"number": 0.338, "median_distance_angstrom": 1.936}}, "Si": {"O": {"number": 4.053, "median_distance_angstrom": 1.625}}, "Ta": {"O": {"number": 5.375, "median_distance_angstrom": 1.936}}}, "spectrum": {"note": "Near and below the gap it includes the defect states that so fast a quench leaves.", "photon_energy_ev": [4.4, 4.9, 5.4, 5.9, 6.4, 6.9, 7.4, 7.9, 8.4], "epsilon_2": [0.0, 0.0, 0.031, 0.176, 0.643, 1.12, 1.563, 1.786, 1.98]}, "notes_on_the_results": {"remarks": ["HSE06's highest filled and lowest empty levels at Γ, which may be a defect's, lie 5.31, 5.00, 5.09, 5.60 eV apart in the cells. It puts the six levels on each side of the gap 1.17 eV further apart, on average, than r²SCAN does.", "Tauc's line is fitted to the cells' mean r²SCAN spectrum of independent electrons, raised by that much, where α is 30,000 to 200,000 cm⁻¹. α first reaches 10,000 cm⁻¹ at 5.65 eV and 100,000 cm⁻¹ at 6.40 eV.", "The cells' own indices are 1.682, 1.751, 1.712, 1.722, and those cells' mean density is 4.285 g/cm³."]}, "run_times": ["melt and quench on the learned potential PET-MAD-S 1.6 (with VASP's single points, to correct its pressure), 6 runs (98 to 101 atoms): 2,833 to 6,405 s each on 4 vCPUs (AMD EPYC, Intel Xeon).", "r²SCAN+rVV10 relaxation in VASP, 6 runs (98 to 101 atoms): 330 to 981 s each on 16 vCPUs (AMD EPYC).", "r²SCAN response to a field in VASP, 4 runs (98 to 101 atoms): 1,371 to 2,541 s each on 16 vCPUs (AMD EPYC).", "r²SCAN+rVV10 force constants in VASP, 4 runs (98 to 101 atoms): 407 to 955 s each on 16 vCPUs (AMD EPYC).", "r²SCAN+rVV10 elastic constants in VASP, 6 runs (98 to 101 atoms): 738 to 1,047 s each on 16 vCPUs (AMD EPYC, Intel Xeon).", "HSE06 levels in VASP, 4 runs (98 to 101 atoms): 117 to 204 s each on 16 vCPUs (AMD EPYC, Intel Xeon).", "r²SCAN optical spectrum in VASP, 4 runs (98 to 101 atoms): 398 to 1,454 s each on 16 vCPUs (AMD EPYC, Intel Xeon)."]}